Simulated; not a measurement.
{"formula": "NbSbO4", "space_group": "Pnna", "property": "relaxed structure and ground state", "method": {"name": "RPBE", "program": "dft", "in_general": "The crystal is relaxed with density functional theory in a plane-wave PAW code, using RPBE, a GGA functional, with spin. DFT starts from a learned potential's guess (PET-MAD or PET-OMat) where that lies near the starting structure, and from the starting structure too where the guess goes far. A few collinear magnetic orders are tried wherever a moment survives, and the relaxation keeps the starting symmetry unless such an order lowers it. All this is at 0 K, for perfectly ordered crystals, without zero-point energy, spin–orbit coupling, a Hubbard U or long-range dispersion forces."}, "structure": {"cell": {"a": 5.753, "b": 12.113, "c": 5.141}, "sites": [["Nb", "4d", 0.1388, 0.25, 0.25], ["Sb", "4c", 0.25, 0, 0.6805], ["O", "8e", 0.0794, 0.0947, 0.41], ["O", "8e", 0.1585, 0.7029, 0.5032]], "relaxed_in": "RPBE", "starting_structure": "a measured one from the Crystallography Open Database", "before_relaxation": {"space_group": "Pna2_1", "cell": {"a": 5.557, "b": 4.932, "c": 11.795}, "sites": [["Nb", "4a", 0.1055, 0.0083, 0], ["Sb", "4a", 0.0255, 0.4484, 0.2516], ["O", "4a", 0.0818, 0.7112, 0.4418], ["O", "4a", 0.1303, 0.2233, 0.5443], ["O", "4a", 0.1529, 0.8324, 0.8397], ["O", "4a", 0.1779, 0.1655, 0.1505]]}}, "values": {"volume_Å3_per_atom": 14.93, "density_g_per_cm3": 5.17, "formation_energy_eV_per_atom": -1.963, "band_gap_eV": 2.63, "least_direct_gap_eV": 2.91, "magnetic_order": "none"}, "measured": ["The calculation began from the structure of COD 1530606 (Kristallografiya 26, 341, 1981)."], "notes_on_the_results": {"notes": ["Relaxed NbSbO₄: space group Pnna, 24 atoms in the primitive cell, 14.93 Å³ per atom, 5.17 g/cm³", "The crystal began in space group Pna2_1 with 24 atoms in the primitive cell, and ended within 0.03 Å of this higher symmetry.", "Neighbours: Nb has 6 O (2 at 1.84, 2 at 2.08 and 2 at 2.20 Å, the nearest two 101° apart) [NbO₆ octahedron, uneven bonds, angles 78 to 101°]. Sb has 4 O (2 at 2.05 and 2 at 2.26 Å) [SbO₄, all to one side, with angles of 75, 89, 95 and 156°]. O1 has 2 Sb at 2.05 and 2.26 Å and 1 Nb at 2.08 Å. O2 has 2 Nb at 1.84 and 2.20 Å (145° apart). The shortest Sb–Sb distance is 3.42 Å, Nb–Sb 3.78 Å and Nb–Nb 3.86 Å.", "Formation energy: −1.963 eV per atom, from bcc Nb (space group Im-3m), rhombohedral Sb (space group R-3m) and O₂ molecules.", "Magnetism: no moments survive from a start with parallel spins.", "Band gap (RPBE): 2.63 eV, indirect, from a point near k = (0, 0, 0.19) to a point near k = (0.5, 0.17, 0.5). The least direct gap is 2.91 eV, at a point near k = (0, 0, 0.19). Here k is in the reciprocal axes of the conventional cell."]}, "run_times": {"this_calculation": ["RPBE single point (24 atoms, 36 k-points, spin-polarised): 27 s on 4 vCPUs (AMD EPYC).", "RPBE relaxation, 2 runs (24 atoms): 42 s (36 k-points, 10 steps) and 45 s (24 k-points, 9 steps) on 4 vCPUs (AMD EPYC).", "RPBE relaxation (24 atoms, 120 k-points, 2 steps): 41 s on 16 vCPUs (AMD EPYC).", "RPBE single point with band energies (24 atoms, 24 k-points, bands at 58 k-points): 23 s on 16 vCPUs (Intel Xeon).", "RPBE single point with band energies (24 atoms, 24 k-points, bands at 27 k-points): 24 s on 4 vCPUs (AMD EPYC).", "Together these used 26 vCPU-minutes."]}}